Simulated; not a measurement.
{"formula": "Co5Ir", "space_group": "P-62m", "property": "Mössbauer parameters", "of": {"nucleus": "193Ir"}, "method": {"name": "r²SCAN", "program": "dft", "known_error": "These runs use the DFT code's usual PAW data, as the ground state did."}, "notes": ["The hyperfine field rests on the calculated magnetic order, leaves out its orbital and dipolar parts, which can be as large, and isn't given as a value. It has hardly been tested at this nucleus, and may be several times off.", "Spin–orbit coupling is left out, which can move the gradients at and beside Ir. In our tests it moved some heavy elements' by next to nothing, and Bi's in Bi₂Se₃ by over half.", "The gradients are those of the magnetic state, whose order, uneven filling of the orbitals or slight distortion can give a site a gradient or an asymmetry that the structure's symmetry forbids.", "The remaining notes are on the crystal's structure and ground state.", "The magnetic orders were compared without spin–orbit coupling, which is strong on Ir, and can change which is lowest.", "r²SCAN can give a metal moments that are too large, or that the real one lacks, and can choose the wrong order."], "values": {"sites": {"Ir": {"isomer_shift_mm_per_s": 0.99, "quadrupole_splitting_mm_per_s": -0.14, "Vzz_1e21_V_per_m2": -0.91, "asymmetry": 0, "Vzz_axis": "along c", "contact_hyperfine_field_T": null}}}, "structure": {"cell": {"a": 4.399, "c": 4.083}, "sites": [["Co", "2c", "1/3", "2/3", 0], ["Co", "3g", 0.3425, 0, 0.5], ["Ir", "1a", 0, 0, 0]], "relaxed_in": "r²SCAN", "starting_structure": "a calculated one from the Alexandria database"}, "ground_state": {"method": "r²SCAN", "program": "dft", "energy_above_hull_meV_per_atom": null, "magnetic_order": "ferromagnetic"}, "notes_on_the_results": {"notes": ["The parameters are for atoms at rest. Velocities are for the γ ray of 73 keV. The splitting has the sign of eQVzz, for the ground level's tabulated quadrupole moment Q of +751 mb (Stone, IAEA, INDC(NDS)-0833, 2021).", "At Ir, a coarser mesh of k-points changes the quadrupole splitting by 0.01 mm/s.", "At Ir the calculation gives a contact hyperfine field of −130.5 T, counted as positive along the crystal's net spin moment.", "By Löwdin's projections in the DFT code, Ir's d orbitals hold 8.13 electrons, and dxy + dx²−y² − (dxz + dyz)/2 − dz² is −0.02, with z along the axis of Vzz. These counts move charge from anions to cations, so they compare only between sites with like neighbours, and to about 0.03 electron. A positive imbalance makes Vzz more positive, but uneven p orbitals, which aren't counted, often outweigh it.", "The isomer shift is against Ir metal, from the density at the nucleus by a straight line that is fitted to the measured shifts of 7 sites. So few sites make the known error itself unsure, and five of them are complex ions, which we calculated in salts of our own choice.", "The remaining notes are on the crystal's structure and ground state.", "We don't give the energy above the hull, which is in doubt."]}, "run_times": {"this_property": ["r²SCAN single point with electric field gradients (6 atoms, 7,220 k-points, spin-polarised): 2.1 min on 4 vCPUs (Intel Xeon).", "r²SCAN single point with electric field gradients on a coarser k-mesh as a check (6 atoms, 3,600 k-points, spin-polarised): 2.0 min on 4 vCPUs (Intel Xeon).", "r²SCAN single point (6 atoms, 1,452 k-points, spin-polarised): 82 s on 4 vCPUs (AMD EPYC).", "Together these used 22 vCPU-minutes."]}}